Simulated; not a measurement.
{"formula": "Sc2NiCu6", "space_group": "C2/m", "property": "orbital make-up of the electronic states", "method": {"name": "r²SCAN, with Löwdin's projections of the states", "program": "our DFT code", "known_error": "In our tests on 61 crystals, our DFT code and VASP agreed within 0.05 eV on a centre and 1 point on a share nine times in ten, but another choice of orbitals often changes a share by 10 to 60% of itself, and typically moves a centre by 0.1 eV, or by 0.3 for an early metal's d and 0.7 for a metal's p."}, "notes": ["Our DFT code projects the states on free atoms' orbitals, made orthogonal by Löwdin's method, and our own script averages over energy, so counts and shares are approximate.", "A shell's centre is the mean energy of the middle 80% of its filled states, over all its element's atoms, and its marks are the means around their 10% and 90% points. Its count includes its share of the bonds, so a formally empty shell has one too.", "Energies are from the Fermi level, and states are counted down to −12 eV, or −17 for Sc 3d. A shell may have gaps between its marks, so its centre is a mean and needn't be a level. Weight in a distant band can pull a mark far out, and the centre too.", "Densities of states are of both spins, and are converged to about 5%, except beside narrow peaks and in dips. Those at the Fermi level are averaged over about 0.1 eV, so beside a steep edge they take in its tail.", "The d shell of Sc is wide enough to take in part of the neighbours' states, so its weight in the filled states and at the Fermi level can be too high."], "caution": "Some of these results are doubtful; see the notes after them.", "structure": {"cell": {"a": 11.708, "b": 3.636, "c": 6.027, "beta": 110.13}, "sites": [["Sc", "4i", 0.4408, 0, 0.6856], ["Ni", "2a", 0, 0, 0], ["Cu", "4i", 0.1163, 0, 0.6803], ["Cu", "4i", 0.2286, 0, 0.3207], ["Cu", "4i", 0.3276, 0, 0.0033]], "relaxed_in": "r²SCAN", "starting_structure": "a calculated one from the Alexandria database"}, "values": {"filled_shells": {"Sc 3d": {"electrons_per_atom": 2.1, "centre_eV": -2.52, "lower_mark_eV": -4.8, "upper_mark_eV": -0.4}, "Ni 3d": {"electrons_per_atom": 8.9, "centre_eV": -2.13, "lower_mark_eV": -3.6, "upper_mark_eV": -1.3}, "Cu 3d": {"electrons_per_atom": 9.7, "centre_eV": -3.25, "lower_mark_eV": -4.4, "upper_mark_eV": -2.2}}, "states_at_the_fermi_level_per_eV_per_atom": 0.38, "mean_states_per_eV_per_atom_in_ranges_from_the_fermi_level": {"−1.5 to 0 eV": 0.44, "−0.3 to 0 eV": 0.37, "0 to 0.3 eV": 0.38, "0 to 1.5 eV": 0.51}, "shares_at_the_fermi_level_percent": {"Sc 3d": 35, "Cu 3d": 14, "Ni 3d": 9, "the rest": 41}, "states_at_the_fermi_level_per_eV_per_atom_of_its_element": {"Sc 3d": 0.6, "Ni 3d": 0.31, "Cu 3d": 0.079}}, "ground_state": {"method": "r²SCAN", "program": "our DFT code", "energy_above_hull_meV_per_atom": 101, "magnetic_order": "none"}, "notes_on_the_results": {"notes": ["Within 1.5 eV of the Fermi level the density of states, per eV and atom and averaged over about 0.1 eV, is highest (0.77) at the lower end of that range. Within 1.5 eV of the Fermi level it is lowest (0.37) at −0.15 eV.", "The rest of the states lies in shells that aren't named, such as most elements' outer s, or in no orbital, as between the atoms. At the Fermi level it is so large that the named shells are a poor description. Most metals' empty p shells aren't projected on, so their neighbours' counts and shares take in part of that weight."]}, "run_times": {"this_property": ["Our DFT code, r²SCAN single point with density of states (9 atoms, 700 k-points, 4,332-point k-mesh for the density of states): 65 s on 16 vCPUs (AMD EPYC)."]}}